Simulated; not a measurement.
{"formula": "KNdP4O12", "space_group": "C2/c", "property": "relaxed structure and formation energy", "method": {"name": "r²SCAN", "program": "our DFT code", "known_error": "On compounds of trivalent lanthanides with 4f in the core in our tests, it missed measured volumes by 1.5% and five formation enthalpies by 0.1 eV per atom on average. Its competing phases and elements may have used any of our builds. Put on one zero, their energies agreed within 0.13 meV per atom in nine of ten, but about one magnetic run in fifty ended in another state."}, "notes": ["The hull is built from a list of measured and predicted phases of these elements, in the same method. Most of those were relaxed by a learned potential and then loosely by DFT, which in a few left the potential's cell as it was.", "A label such as P1 counts that element's sites, in the structure's order.", "The formation energy is relative to bcc K, double hcp Nd, black P (measured enthalpies usually start from red P or else from white P, which lies higher) and O₂ molecules.", "Nd is calculated as trivalent, with its 4f electrons held in the core, so their moment and levels are left out. Its PAW file is pslibrary's, regenerated with an added f projector that was set by agreement with VASP.", "Holding 4f in the core leaves false steps in formation energy from one lanthanide to the next. In our tests against measurement, and relative to La₂O₃, the sesquioxides in plain r²SCAN are bound too weakly by 0.4 eV for each Pr, 0.25 for Nd and 0.1 for Sm, and too strongly by up to 0.1 for Tb to Er and 0.2 for Tm. Gd's and Lu's, with 4f in the valence, are 0.15 and 0.2 too weak on that scale. The steps are smaller in alloys. The energy above the hull mostly cancels these steps. A frozen 4f shell overstates the lanthanides' contraction. In our r²SCAN tests against measured cells, insulators' volumes were typically 2% too large with Pr or Nd and 1 to 2% too small with Dy to Tm, against 0.5% too large with Y, La or Lu.", "The gap in r²SCAN is usually too narrow, but the 4f levels that are left out, above all Pr's and Tb's, can really lie inside a wide gap, and make the real one narrower still."], "values": {"formation_energy_eV_per_atom": -2.654, "energy_above_hull_meV_per_atom": 0, "band_gap_eV": 6.27, "gap_is_direct": true, "least_direct_gap_eV": 6.27, "density_g_per_cm3": 3.37, "volume_Å3_per_atom": 13.65, "magnetic_order_without_4f_moments": "none", "dimensions_of_bonding": 3, "is_polar": false, "nearest_neighbours_Å": {"P–O": 1.48, "Nd–O": 2.43, "K–O": 2.76}, "neighbours": {"K": "10 O (6 at 2.76 to 2.95 and 4 at 3.37 to 3.40 Å) [2 more O at 3.62 Å]", "Nd": "8 O at 2.43 to 2.47 Å [NdO₈ triangular dodecahedron]", "P1 and P2": "4 O at 1.48 to 1.61 Å", "O1 and O6": "1 P at 1.48 to 1.49 Å, 1 Nd at 2.43 to 2.46 Å and 1 K at 3.37 to 3.40 Å", "O2": "2 P at 1.59 and 1.61 Å (135° apart)", "O3": "2 P at 1.60 and 1.61 Å (136° apart) and 1 K at 2.95 Å", "O4 and O5": "1 P at 1.49 Å, 1 Nd at 2.45 to 2.47 Å and 1 K at 2.76 to 2.93 Å"}, "shortest_distances_of_other_pairs_Å": {"K–P": 3.32, "K–Nd": 3.79}, "lowest_mixture_of_other_formulas": [{"formula": "K2NdP5O15", "space_group": "Cc", "share_of_atoms": 0.639, "formation_energy_eV_per_atom": -2.606, "structure_is_from": "the Materials Project"}, {"formula": "NdP3O9", "space_group": "C222_1", "share_of_atoms": 0.361, "formation_energy_eV_per_atom": -2.713, "structure_is_from": "the Materials Project"}], "energy_above_that_mixture_meV_per_atom": -9}, "measured": ["Measured at an unlisted temperature: a = 7.888 Å, b = 12.447 Å, c = 10.613 Å and β = 110.59° (Doklady Akademii Nauk SSSR 259, 1102, 1981; COD 1530300). The relaxed volume is 0.8% larger. In the measured cell, the relaxed fractional coordinates put every atom within 0.02 Å of its measured place.", "Measured on KNdP4O12 (monoclinic, P21): density 3.38 g/cm³ (from lattice constants).", "Measured: volume 13.55 Å³/atom (diffraction)."], "structure": {"cell": {"a": 7.905, "b": 12.461, "c": 10.651, "beta": 110.46}, "sites": [["K", "4e", 0, 0.1839, 0.25], ["Nd", "4e", 0, 0.88, 0.25], ["P", "8f", 0.0417, 0.3291, 0.0008], ["P", "8f", 0.2161, 0.4776, 0.441], ["O", "8f", 0.061, 0.245, 0.5953], ["O", "8f", 0.0702, 0.4272, 0.9151], ["O", "8f", 0.0907, 0.3743, 0.426], ["O", "8f", 0.1544, 0.0151, 0.4185], ["O", "8f", 0.2093, 0.298, 0.1127], ["O", "8f", 0.2185, 0.0243, 0.6733]], "relaxed_in": "r²SCAN", "before_relaxation": {"source": "a measured one from the Crystallography Open Database", "space_group": "C2/c", "cell": {"a": 7.888, "b": 12.447, "c": 10.613, "beta": 110.59}, "sites": [["K", "4e", 0, 0.183, 0.25], ["Nd", "4e", 0, 0.8798, 0.25], ["P", "8f", 0.0413, 0.3296, 0.0002], ["P", "8f", 0.2157, 0.4778, 0.4408], ["O", "8f", 0.0609, 0.2457, 0.5963], ["O", "8f", 0.0705, 0.4274, 0.9139], ["O", "8f", 0.0911, 0.3749, 0.427], ["O", "8f", 0.1544, 0.0137, 0.4182], ["O", "8f", 0.2093, 0.2984, 0.1121], ["O", "8f", 0.2184, 0.0243, 0.6731]]}}, "notes_on_the_results": {"notes": ["DFT reaches this structure both by itself and after a learned potential has taken the relaxation's first steps. No distortion of lower symmetry was looked for, except any that an order of spins or orbitals brings, so the crystal may be unstable against one.", "Through its 8 O, Nd shares corners with 8 P. Through its 4 O, each P shares corners with 2 Nd and 2 P (P–O–P 135 to 136°). That count leaves out K.", "Another structure of this formula, a measured one (COD 4002421) in space group P2_1, lies 1 meV per atom below the crystal, which counts as a tie, and has nearly the same volume.", "The relaxed crystal is itself among the listed phases, one from the Materials Project, and the Materials Project or the COD lists a sample in its space group.", "No moments survive from a start with parallel spins.", "The band gap is direct, at Γ."]}, "run_times": {"relaxation_and_ground_state": ["The learned potential PET-OMat, first guess at the structure, which DFT may not use (36 atoms): 11 s on 4 vCPUs (AMD EPYC).", "Our DFT code, r²SCAN single point, 3 runs (36 atoms): from 12 s (3×3×3 k-mesh, spin-polarised) to 16 s (100 k-points) on 16 vCPUs (AMD EPYC), summing to 43 s.", "Our DFT code, r²SCAN relaxation, 2 runs (36 atoms): 9 s (12 k-points, 6 steps) and 18 s (3×3×3 k-mesh, 8 steps) on 16 vCPUs (AMD EPYC).", "Our DFT code, r²SCAN single point with band energies, 2 runs (36 atoms, 3×3×3 k-mesh): 8 s (bands at 5 k-points) and 23 s (bands at 76 k-points) on 16 vCPUs (AMD EPYC).", "Together these used 28 vCPU-minutes."]}}